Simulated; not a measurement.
{"formula": "Na2CeNpS4", "space_group": "P2/m", "property": "refractive index and optical absorption", "method": {"name": "r²SCAN by independent particles, moved to HSE06's gap, without excitons, local fields, phonons or spin–orbit coupling", "program": "dft", "known_error": "We have no test on magnets, and in our tests on 54 other crystals with direct gaps over 1.2 eV, it missed the refractive index measured below the gap by 3% on average."}, "notes": ["Spin–orbit coupling, which is left out, splits a partly filled f shell, and may change the gap and this spectrum markedly.", "The onsets share the error of HSE06's gap. We have no test on such magnets, and in our tests on four magnetic dioxides of actinides HSE06 missed the measured gap by 0.3 eV on average.", "The remaining notes are on the crystal's structure and ground state.", "r²SCAN leaves the 4f electron of trivalent Ce at the Fermi level, which can make an insulator a metal. A partly filled 4f shell has several states in r²SCAN, and a calculation can end in one that is up to 0.1 eV per atom above the lowest.", "A partly filled 5f shell has several states in r²SCAN, and a calculation can end in one that is up to 0.1 eV per atom above the lowest, with another gap and another ranking of the magnetic orders.", "The ground state's moments on neptunium are the spins alone, without the orbital moments that spin–orbit coupling brings. The real moments on neptunium, and their order, may be quite different, or they may vanish.", "r²SCAN puts the filled 5f levels of neptunium too high and the empty ones too low, so the real gap may be much wider than r²SCAN's.", "r²SCAN can choose the wrong magnetic order, or give one to a crystal that really has none."], "caution": "Some of these results are doubtful; see the notes after them.", "structure": {"cell": {"a": 7.169, "b": 4.14, "c": 7.025, "beta": 109.93}, "sites": [["Na", "1a", 0, 0, 0], ["Na", "1e", 0.5, 0.5, 0], ["Ce", "1f", 0, 0.5, 0.5], ["Np", "1g", 0.5, 0, 0.5], ["S", "2m", 0.2483, 0, 0.7346], ["S", "2n", 0.2589, 0.5, 0.2677]], "relaxed_in": "r²SCAN", "starting_structure": "a calculated one from the Alexandria database"}, "values": {"refractive_index_at_long_wavelengths": 2.26, "electronic_permittivity": 5.12, "refractive_index_at_589_nm": 2.46, "refractive_index_at_589_nm_by_polarisation": {"perpendicular to the ab plane": 2.19, "at 23° from b": 2.54, "at 23° from a": 2.64}, "birefringence_at_long_wavelengths": 0.267, "birefringence_at_589_nm": 0.451, "abbe_number": null, "onset_of_direct_absorption_at_1_per_μm_eV": 2.25, "onset_above_band_gap_eV": 0.16, "onset_of_direct_absorption_at_10_per_μm_eV": 2.76, "direct_absorption_at_589_nm_per_μm": 0.052, "efficiency_of_an_ideal_solar_cell_0.5_μm_thick_by_direct_absorption_percent": 14.5}, "ground_state": {"method": "r²SCAN", "program": "dft", "energy_above_hull_meV_per_atom": 0, "magnetic_order": "antiferromagnetic"}, "notes_on_the_results": {"notes": ["Every transition is moved up by 1.26 eV, which makes the least direct gap 2.09 eV, as in HSE06. That is also its band gap.", "The transition across r²SCAN's least direct gap is forbidden or nearly so: its Kane energy 2|p|²/m is under 0.01 eV. The first transition at that point whose mean Kane energy is 1 eV or more lies 2.68 eV higher.", "Some polarisation reaches 1 per μm at 2.22 eV, and at 2.59 eV all of them do, a spread of 0.36 eV. The first polarisation lies at 30° from a and the last nearly perpendicular to the ab plane, 88° apart. In between, the strongest absorption falls back to 1.3 per μm, at 2.48 eV.", "Up to 9 eV, the mean ε₂, smoothed by 0.1 eV, has peaks of 3.0 at 2.9 eV, 6.0 at 6.0 eV and 8.3 at 8.6 eV.", "Light of 589 nm lies above the direct gap, so the index there is the real part of a complex one, which we haven't tested and which can change fast with the wavelength. The mean index rises by 0.3021 from 656 to 486 nm, for an Abbe number of 4.9, which doesn't count, since the crystal absorbs at or near those wavelengths.", "Sunlight (AM1.5G) offers 12.7 mA/cm² above the band gap of 2.09 eV, of which a film 500 nm thick on a mirror, with no reflection at its front, absorbs 8.9. With only the radiative loss of a perfect absorber with that gap, a film's efficiency would be 14.5%. That is as uncertain as the absorption near the edge.", "The shift exceeds the gap that it corrects, so the strength of the absorption near the edge is uncertain. Where that absorption is strong, the index is uncertain too, even at long wavelengths. In a magnet one shift for all transitions is crude, and those within an ion's own shell, which colour many such crystals, are missing. With Np, spin–orbit coupling could lower the edge by anything from almost nothing to about 1.2 eV, and no value from this spectrum is corrected for that. If p, d or f levels of Np form a band edge, spin–orbit coupling mixes them, which can brighten a weak or forbidden transition, though not one that parity forbids, and can shrink the spread between polarisations. r²SCAN misplaces the f levels of Ce and Np, so the transitions from or to them are unreliable."]}, "run_times": {"this_property": ["HSE06 single point with band energies, 2 runs (16 atoms, 3×3×3 k-mesh, bands at 10 k-points, spin-polarised): 18 min each on 16 vCPUs (Intel Xeon).", "PBEsol+U single point, with its SCF unconverged (16 atoms, 8 k-points, spin-polarised): 4.4 min on 4 vCPUs (Intel Xeon).", "PBEsol+U single point, 2 runs (16 atoms, 8 k-points, spin-polarised): 19 s to 5.6 min each on 4 vCPUs (Intel Xeon).", "PBEsol+U search for the lowest filling of the orbitals (16 atoms, 8 k-points, spin-polarised, light settings): 3.8 min on 4 vCPUs (Intel Xeon).", "r²SCAN single point with independent-particle optics, 2 runs (16 atoms, 5×5×5 k-mesh, spin-polarised): 6.4 min (1 k-point for the optics, 72 empty bands) and 21 min (120 empty bands, k·p interpolation between the k-points) on 16 vCPUs (AMD EPYC).", "Together these used 18 vCPU-hours."]}}